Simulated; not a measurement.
{"formula": "Au3Sn2Sb2", "space_group": "C2/m", "property": "optical response and colour of a metal", "method": {"name": "r²SCAN+rVV10", "program": "dft", "known_error": "In our tests on 21 metals, its reflectance near 633 nm missed the measured one by 4 percentage points in the median, but by 19 to 28 in copper, TiN and AuAl₂, and in an earlier test by 38 in VN."}, "notes": ["The spectrum is that of independent particles, without local fields or spin–orbit coupling. The free electrons' damping isn't calculated, but taken as 0.1 eV. The transitions between bands are smeared by 0.1 eV, and their lifetimes, which would smooth peaks and dips, are left out.", "A reflectance is a flat surface's at normal incidence, and the colour is that of its mirror reflection in daylight. They and ε are means over polarisations. The film is free-standing and has that mean ε, and the sunlight is AM1.5G. The sphere is far smaller than the wavelength, and a value for a range is a mean over photon energy.", "r²SCAN+rVV10 puts the filled d bands of Au too high, so any transitions from them begin too low, in a true metal by some tenths of an eV.", "The lowest plasmon is taken as the first energy at which ε₁ rises through zero with an ε₂ under 2, or under 5 if that zero is sharp. The strongest peak of energy loss can lie far higher. Over 8 eV ε₁ often grazes zero, so the plasmon can be many eV wide, and another zero could have counted. Its energy hasn't been tested against measurement."], "structure": {"cell": {"a": 12.797, "b": 4.379, "c": 7.172, "beta": 123.38}, "sites": [["Au", "2a", 0, 0, 0], ["Au", "4i", 0.2738, 0, 0.2872], ["Sn", "4i", 0.3613, 0, 0.0102], ["Sb", "4i", 0.1051, 0, 0.4646]], "relaxed_in": "r²SCAN+rVV10", "starting_structure": "a calculated one from the Alexandria database"}, "values": {"unscreened_plasma_energy_of_free_electrons_eV": 5.95, "least_unscreened_plasma_energy_over_polarisations_eV": 4.81, "polarisation_of_plasmon_and_onset": "in the direction in which the crystal conducts best", "lowest_plasmon_eV": 12.75, "interband_onset_eV": null, "reflectance_percent": {"450 nm": 71, "550 nm": 71, "633 nm": 71, "650 nm": 71}, "permittivity_at_633_nm": {"ε1": -16, "ε2": 29}, "interband_ε2": {"0.5 eV": 85, "0.75 eV": 56, "1 eV": 46, "1.25 eV": 41, "1.5 eV": 33, "2 eV": 27, "3 eV": 10, "5 eV": 4.7}, "plasmonic_quality_−ε1/ε2_at_633_nm": 0.56, "colour_CIELAB": {"L*": 88, "a*": 0, "b*": 0, "C*": 0}, "sunlight_absorbed_by_an_opaque_piece_percent": 27, "daylight_through_a_10_nm_film_percent": 16, "width_of_hyperbolic_range_eV": 0.0, "absorption_of_a_small_sphere_in_water_um2_per_um3": {"400 to 700 nm": 11, "700 to 1350 nm": 3.3}, "mean_interband_ε2_from_800_to_2500_nm": 48}, "ground_state": {"method": "r²SCAN+rVV10", "program": "dft", "energy_above_hull_meV_per_atom": 29, "magnetic_order": "none"}, "notes_on_the_results": {"notes": ["The free electrons' plasma energy is 5.95 eV (6.6 at 18° from c, 6.3 along b and 4.8 at 51° from a). The plasmon is given for light polarised in the direction in which the crystal conducts best. With the transitions between bands, the lowest plasmon lies at 12.75 eV, where that polarisation's ε₁ rises through zero and ε₂, with the free electrons' part, is 1.2.", "For light polarised in the direction in which the crystal conducts best, the ε₂ of the transitions between bands is already over 1 at 0.3 eV, the lowest energy that is looked at, so no onset is given. A clear window, in which it stays under 1 just above the plasmon, is looked for only where the plasmon lies under 5 eV.", "At 633 nm, by axis, ε is −24 + 23i at 25° from a, −16 + 32i along b and −8.1 + 31i at 58° from c. Depending on the polarisation, the reflectance runs from 66 to 78%, a contrast of 12 points.", "The absorption of a small sphere of it in water has no strong, clear peak between 0.5 and 5 eV, but rises to 114 μm² per μm³ by 5 eV. The sphere's plasmon needs ε₁ near −3.5 and a small ε₂."]}, "run_times": {"this_property": ["r²SCAN+rVV10 single point with independent-particle optics (7 atoms, 360 k-points, 107 bands, k·p interpolation between the k-points): 38 s on 16 vCPUs (AMD EPYC)."]}}